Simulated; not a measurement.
{"formula": "Ca6Sb2ON", "space_group": "Fm-3m", "property": "relaxed structure and formation energy", "method": {"name": "r²SCAN", "program": "dft", "known_error": "On compounds other than oxides and halides in our tests, it missed measured formation enthalpies by 0.06 eV per atom and volumes by 1.6% on average. Its competing phases and elements may have used any of our builds. Put on one zero, their energies agreed within 0.13 meV per atom in nine of ten, but about one magnetic run in fifty ended in another state."}, "notes": ["A learned potential took the relaxation's first steps, and DFT finished it. No distortion of lower symmetry was looked for, except any that an order of spins or orbitals brings, so the crystal may be unstable against one.", "The values with spin–orbit coupling rest on a further run, with no atom moved. All the others leave it out.", "The hull is built from a list of measured and predicted phases of these elements, in the same method. Most of those were relaxed by a learned potential and then loosely by DFT, which in a few left the potential's cell as it was.", "The states at the Fermi level are averaged over about 0.1 eV.", "The formation energy is relative to fcc Ca, rhombohedral Sb, O₂ molecules and N₂ molecules.", "Our list of phases has no other structure of this formula, so none was compared."], "structure": {"cell": {"a": 9.626}, "sites": [["Ca", "24e", 0.2522, 0, 0], ["Sb", "8c", 0.25, 0.25, 0.25], ["O", "4a", 0, 0, 0], ["N", "4b", 0.5, 0.5, 0.5]], "relaxed_in": "r²SCAN", "before_relaxation": {"source": "a calculated one from the Alexandria database", "space_group": "Fm-3m", "cell": {"a": 9.691}, "sites": [["Ca", "24e", 0.2524, 0, 0], ["Sb", "8c", 0.25, 0.25, 0.25], ["O", "4a", 0, 0, 0], ["N", "4b", 0.5, 0.5, 0.5]]}}, "values": {"formation_energy_eV_per_atom": -1.581, "energy_above_hull_meV_per_atom": 41, "cohesive_energy_eV_per_atom": 4.1, "band_gap_eV": 0.0, "states_at_fermi_level_per_eV_per_atom": 0.22, "unenhanced_sommerfeld_coefficient_mJ_per_K2_per_mol_of_atoms": 0.51, "density_g_per_cm3": 3.83, "volume_Å3_per_atom": 22.3, "magnetic_order": "none", "formation_energy_with_spin_orbit_eV_per_atom": -1.58, "band_gap_with_spin_orbit_eV": 0.0, "states_at_fermi_level_with_spin_orbit_per_eV_per_atom": 0.22, "dimensions_of_bonding": 3, "is_polar": false, "nearest_neighbours_Å": {"Ca–N": 2.39, "Ca–O": 2.43, "Ca–Sb": 3.4}, "neighbours": {"Ca": "1 N at 2.39 Å, 1 O at 2.43 Å (N–Ca–O 180°), 8 Ca (4 at 3.37 and 4 at 3.43 Å) and 4 Sb at 3.40 Å", "Sb": "12 Ca at 3.40 Å [cuboctahedron]", "O": "6 Ca at 2.43 Å [OCa₆ octahedron]", "N": "6 Ca at 2.39 Å [NCa₆ octahedron]"}, "lowest_mixture_of_other_formulas": [{"formula": "Ca3SbN", "space_group": "Pm-3m", "share_of_atoms": 0.5, "formation_energy_eV_per_atom": -1.299, "structure_is_from": "the Materials Project"}, {"formula": "Ca4Sb2O", "space_group": "I4/mmm", "share_of_atoms": 0.35, "formation_energy_eV_per_atom": -1.861, "structure_is_from": "the Materials Project"}, {"formula": "CaO", "space_group": "Fm-3m", "share_of_atoms": 0.1, "formation_energy_eV_per_atom": -3.219, "structure_is_from": "the Materials Project"}, {"formula": "Ca", "share_of_atoms": 0.05}], "energy_above_that_mixture_meV_per_atom": 41}, "notes_on_the_results": {"notes": ["No moments survive from a start with parallel spins."]}, "run_times": {"relaxation_and_ground_state": ["The learned potential PET-MAD, first guess at the structure, which DFT may not use (10 atoms): 15 s on 4 vCPUs (Intel Xeon).", "r²SCAN single point, 4 runs (10 atoms): from 5 s (5×5×5 k-mesh, light settings) to 12 s (432 k-points) on 4 vCPUs (AMD EPYC), summing to 36 s.", "r²SCAN relaxation (10 atoms, 6×6×6 k-mesh, 5 steps): 15 s on 4 vCPUs (AMD EPYC).", "r²SCAN single point with band energies (10 atoms, 6×6×6 k-mesh, bands at 45 k-points): 17 s on 4 vCPUs (AMD EPYC).", "r²SCAN single point with density of states (10 atoms, 5×5×5 k-mesh, 10×10×10 k-mesh for the density of states): 18 s on 4 vCPUs (AMD EPYC).", "r²SCAN+SOC single point with density of states (10 atoms, 5×5×5 k-mesh, 10×10×10 k-mesh for the density of states): 13 s on 16 vCPUs (AMD EPYC).", "Together these used 10 vCPU-minutes."]}}